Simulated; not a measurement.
{"formula": "Ru3Rh13", "space_group": "Amm2", "property": "orbital make-up of the electronic states", "method": {"name": "r²SCAN, with Löwdin's projections of the states", "program": "our DFT code", "known_error": "In our tests on 61 crystals, our DFT code and VASP agreed within 0.05 eV on a centre and 1 point on a share nine times in ten, but another choice of orbitals often changes a share by 10 to 60% of itself, and typically moves a centre by 0.1 eV, or by 0.3 for an early metal's d and 0.7 for a metal's p."}, "notes": ["Our DFT code projects the states on free atoms' orbitals, made orthogonal by Löwdin's method, and our own script averages over energy, so counts and shares are approximate.", "A shell's centre is the mean energy of the middle 80% of its filled states, over all its element's atoms, and its marks are the means around their 10% and 90% points. Its count includes its share of the bonds, so a formally empty shell has one too.", "Energies are from the Fermi level, and states are counted down to −12 eV. A shell may have gaps between its marks, so its centre is a mean and needn't be a level. Weight in a distant band can pull a mark far out, and the centre too.", "Densities of states are of both spins, and are converged to about 5%, except beside narrow peaks and in dips. Those at the Fermi level are averaged over about 0.1 eV, so beside a steep edge they take in its tail.", "The rest of the states lies in shells that aren't named, such as most elements' outer s, or in no orbital, as between the atoms. Most metals' empty p shells aren't projected on, so their neighbours' counts and shares take in part of that weight."], "values": {"filled_shells": {"Ru 4d": {"electrons_per_atom": 7.1, "centre_eV": -3.1, "lower_mark_eV": -5.6, "upper_mark_eV": -0.6}, "Rh 4d": {"electrons_per_atom": 8.1, "centre_eV": -3.19, "lower_mark_eV": -5.6, "upper_mark_eV": -0.8}}, "states_at_the_fermi_level_per_eV_per_atom": 1.14, "mean_states_per_eV_per_atom_in_ranges_from_the_fermi_level": {"−1.5 to 0 eV": 1.22, "−0.3 to 0 eV": 1.12, "0 to 0.3 eV": 1.19, "0 to 1.5 eV": 1.15}, "shares_at_the_fermi_level_percent": {"Rh 4d": 76, "Ru 4d": 19, "the rest": 5}, "states_at_the_fermi_level_per_eV_per_atom_of_its_element": {"Ru 4d": 1.13, "Rh 4d": 1.07}}, "structure": {"cell": {"a": 7.583, "b": 7.603, "c": 7.588}, "sites": [["Ru", "2a", 0, 0, 0], ["Ru", "4c", 0.2486, 0, 0.2442], ["Rh", "2a", 0, 0, 0.4933], ["Rh", "2b", 0.5, 0, 0.4949], ["Rh", "2b", 0.5, 0, 0.9984], ["Rh", "4c", 0.2488, 0, 0.7469], ["Rh", "4d", 0, 0.2481, 0.2463], ["Rh", "4e", 0.5, 0.2476, 0.246], ["Rh", "8f", 0.2489, 0.2492, 0.996]], "relaxed_in": "r²SCAN", "starting_structure": "a calculated one from the Alexandria database"}, "ground_state": {"method": "r²SCAN", "program": "our DFT code", "energy_above_hull_meV_per_atom": 19, "magnetic_order": "none"}, "notes_on_the_results": {"notes": ["Within 1.5 eV of the Fermi level the density of states, per eV and atom and averaged over about 0.1 eV, is highest (1.65) at +0.70 eV. Within 1.5 eV of the Fermi level it is lowest (0.28) at the upper end of that range."]}, "run_times": {"this_property": ["Our DFT code, r²SCAN single point with density of states (16 atoms, 245 k-points, 1,296-point k-mesh for the density of states): 3.8 min on 16 vCPUs (Intel Xeon)."]}}